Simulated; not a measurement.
{"material": "P6₃/mmc AuSn(0001) on Pm-3m VTc(111)", "family": "joints between two conductors", "design": {"substrate": "VTc", "film": "AuSn", "fit": 1}, "method": "One abrupt interface between two stoichiometric slabs in vacuum, at 0 K, with the film strained to the substrate. Indices are on the axes of each space group's standard setting. Each crystal was relaxed beforehand in r²SCAN+rVV10 in VASP. The learned potential PET-MAD ranked its faces and endings, and with D3 chose the arrangement, and but for magnetic metals and some other magnets set the film's thinning and inner displacements and each slab's far face, which DFT holds as they are. r²SCAN+rVV10 in our DFT code (PAW, 480 eV, dipole correction) relaxed up to 6 Å on each side of the interface, and the same atoms of each slab alone, for up to three pairs of endings. The values are those of the pair with the highest work of separation less the cost of its two cuts, which is the potential's less what the bare slabs gain in DFT.", "check_against_measurements": {"summary": "The works were compared with published values for 30 pairs. The 6 pairs of solid elements, whose values rest on estimated surface energies, were 0.27 J/m² off (root mean square), but the 24 of a metal on a carbide, nitride or boride, mostly measured as liquid drops and then raised by 28% (the median by which the solid metals' calculated surface energies exceed their liquids' measured surface tensions), were 1.3 J/m² too high on average, and their differences hardly beat predicting none (1.15 against 1.26 J/m²). The work functions of 41 faces, nearly all of elements, were 0.31 eV off, and 0.11 eV too low on average. Works between other compounds, and the distance, are unchecked. About a fifth of the library was added after this comparison: most of its magnets, ordered alloys and semimetals, every crystal of over 24 atoms, and those with Pr, Nd or a noble gas.", "properties": {"work of separation": {"bar": "missed, with an error in a change of 1.18 J/m², against a bar of 0.45 and 1.44 for predicting no change", "least_change_taken_as_resolved": "1.45 J/m²"}, "contact potential": {"bar": "missed, with an error in a change of 0.41 eV, against a bar of 0.30 and 0.82 for predicting no change", "least_change_taken_as_resolved": "0.45 eV"}}}, "warnings": ["Nothing tests how far the two crystals would react in time, or whether this interface could be grown. Other faces, endings or oxygen contents can give very different values."], "substrate": {"formula": "VTc", "space_group": "Pm-3m", "lattice_lengths_A": [3.003, 3.003, 3.003], "face": "(111)", "cells_in_the_ending": 1, "outer_planes_before_relaxing": "V, Tc at 0.9 Å, V at 1.7 Å, Tc at 2.6 Å", "on_the_relaxed_bare_face": "each element's outermost atom lies at a depth of 0.0 Å for V and 0.7 Å for Tc", "bare_work_function_eV": 3.99}, "film": {"formula": "AuSn", "space_group": "P6_3/mmc", "lattice_lengths_A": [4.334, 4.334, 5.586], "face": "(0001)", "cells_in_the_ending": 1, "outer_planes_before_relaxing": "Au, Sn at 1.4 Å, Au at 2.8 Å", "on_the_relaxed_bare_face": "each element's outermost atom lies at a depth of 0.0 Å for Au and 1.2 Å for Sn", "note": "The lattice lengths are the unstrained crystal's, and the bare levels the strained film's.", "bare_work_function_eV": 4.67}, "fit": "1 cell of AuSn(0001) on 1 of VTc(111), with [1-210] along [10-1], in 15.6 Å² and 24 atoms; the film is strained by −2.0% and −2.0% in the plane and +2.4% along its normal", "values": {"work_of_separation_J_per_m2": 4.39, "shortest_distance_across_A": 2.69, "contact_potential_eV": 0.68}, "standard_errors": {}, "definitions": {"work_of_separation_J_per_m2": "The energy to part the interface into two relaxed slabs, with the film still strained.", "shortest_distance_across_A": "The shortest distance between an atom of the substrate and one of the film.", "contact_potential_eV": "The film's work function less the substrate's, on the bare faces that join."}, "search": ["the learned potential PET-MAD, with D3's dispersion, relaxed 64 placings of 4 pairs of endings, and has a work of separation of 4.27 J/m² for this one", "VTc ends, before relaxing and in one cell of its face, in V, Tc at 0.9 Å, V at 1.7 Å, Tc at 2.6 Å", "AuSn ends, before relaxing and in one cell of its face, in Au, Sn at 1.4 Å, Au at 2.8 Å"], "other_endings": ["in the same DFT with VTc ending in Tc, V at 0.9 Å, Tc at 1.7 Å, V at 2.6 Å, which ranks 0.29 J/m² behind: contact potential +0.50 eV and work of separation 4.12 J/m², with a bare work function of 4.17 eV for VTc and Au–Tc nearest across (its joined cell's furthest atom, of Tc, moved 0.21 Å)", "in the same DFT with VTc ending in Tc, V at 0.9 Å, Tc at 1.7 Å, V at 2.6 Å and AuSn ending in Sn, Au at 1.4 Å, Sn at 2.8 Å, which ranks 0.51 J/m² behind: contact potential +0.17 eV and work of separation 3.90 J/m², with a bare work function of 4.17 eV for VTc, a bare work function of 4.34 eV for AuSn and Sn–Tc nearest across (its joined cell's furthest atom, of Tc, moved 0.13 Å)"], "bonding": "shortest distance across 2.69 Å (Au–V, the film's atom first); contacts within 1.17 times their covalent radii and 0.7 Å of both atoms' shortest: Au–V 25.6 per nm² at 2.69–2.70 Å, Au–Tc 19.2 per nm² at 2.98–2.99 Å, Sn–Tc 6.4 per nm² at 3.04 Å", "structure": {"cell_A": [[4.247, 0.0, 0.0], [-2.124, 3.678, 0.0], [0.0, 0.0, 38.4]], "symbols": "Tc V Tc V Tc V Tc V Tc V Tc V Tc V Sn Au Sn Au Sn Au Sn Au Sn Au", "substrate_atoms": 14, "positions_from_the_learned_potential_A": [[2.12, 1.22, 6.9], [2.12, 3.67, 7.62], [0.0, 2.45, 8.4], [2.12, 1.23, 9.24], [2.12, 3.68, 10.13], [0.0, 2.45, 10.98], [2.12, 1.23, 11.85], [-2.12, 3.68, 12.68], [0.0, 2.45, 13.58], [2.12, 1.23, 14.39], [0.0, 0.0, 15.32], [0.0, 2.45, 16.09], [2.13, 1.23, 17.08], [0.0, 0.0, 17.7], [2.13, 1.22, 31.5], [0.01, 2.44, 30.2], [-2.12, 3.67, 28.73], [0.01, 2.44, 27.27], [2.13, 1.22, 25.84], [0.01, 2.44, 24.41], [-2.12, 3.67, 23.02], [0.01, 2.45, 21.6], [2.13, 1.22, 20.12], [0.0, 2.45, 18.78]], "relaxed_positions_A": [[2.12, 1.22, 6.9], [2.12, 3.67, 7.62], [0.0, 2.45, 8.4], [2.12, 1.23, 9.24], [2.12, 3.68, 10.13], [0.0, 2.45, 10.98], [2.12, 1.23, 11.85], [-2.14, 3.69, 12.72], [-0.01, 2.46, 13.6], [2.11, 1.23, 14.43], [-0.01, 0.01, 15.34], [-0.04, 2.47, 16.13], [2.11, 1.23, 17.12], [-0.02, 0.01, 17.72], [2.06, 1.26, 31.56], [-0.06, 2.49, 30.26], [-2.19, 3.71, 28.79], [-0.06, 2.49, 27.33], [2.06, 1.26, 25.9], [-0.06, 2.49, 24.47], [-2.16, 3.7, 23.09], [-0.02, 2.46, 21.64], [2.11, 1.23, 20.16], [-0.02, 2.46, 18.82]], "largest_force_eV_per_A": 0.017}, "run_times": ["structure search with the learned potential PET-MAD and D3 (24 atoms): 89 s on 16 vCPUs (AMD EPYC).", "r²SCAN+rVV10 relaxation of a slab in our DFT code, 7 runs (10 to 24 atoms): 20 to 101 s each on 16 vCPUs (AMD EPYC, Intel Xeon).", "r²SCAN+rVV10 single point of a slab in our DFT code, 7 runs (10 to 24 atoms): 23 to 82 s each on 16 vCPUs (AMD EPYC, Intel Xeon)."]}